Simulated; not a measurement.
{"formula": "NaPd4As3", "space_group": "Imm2", "property": "plasma frequency and Fermi velocity", "method": {"name": "r²SCAN", "program": "The DFT code and BoltzTraP2 26.3.1", "known_error": "In our tests on 28 metals, its plasma frequencies missed the measured ones by 13% in the median and were mostly too high, most of all in the magnets Fe and FeSn, at 1.7 and 2.6 times the measured."}, "notes": ["BoltzTraP2 interpolated the bands from 1737 irreducible k-points. The sums over the Fermi surface are at 300 K, without spin–orbit coupling. The plasma frequency is Drude's, unscreened. All electrons are taken to have one mean free path λ, which isn't calculated. Correlations that make electrons heavier are left out."], "values": {"plasma_frequency_eV": 4.01, "rms_fermi_velocity_1e5_m_per_s": 5.07, "resistivity_times_mean_free_path_1e-16_ohm_m2": 16.3, "lowest_plasma_frequency_eV": 3.37, "highest_plasma_frequency_eV": 4.59, "resistivity_times_mean_free_path_along_best_axis_1e-16_ohm_m2": 12.6, "resistivity_times_mean_free_path_along_worst_axis_1e-16_ohm_m2": 22.2}, "structure": {"cell": {"a": 3.706, "b": 12.255, "c": 6.252}, "sites": [["Na", "2a", 0, 0, 0], ["Pd", "4d", 0, 0.1207, 0.4259], ["Pd", "4d", 0, 0.3299, 0.2785], ["As", "2b", 0, 0.5, 0.0769], ["As", "4d", 0, 0.3028, 0.6718]], "relaxed_in": "r²SCAN", "starting_structure": "a calculated one, made by putting other elements into a structure from the Materials Project or the Crystallography Open Database and relaxing it with the learned potential PET-OMat"}, "ground_state": {"method": "r²SCAN", "program": "dft", "energy_above_hull_meV_per_atom": 36, "magnetic_order": "none"}, "notes_on_the_results": {"notes": ["The plasma frequency is 4.59 eV along a, 3.97 along c and 3.37 along b, with a root mean square of 4.01. On their own k-mesh, these sums have 0.42 states per eV and atom at the Fermi level.", "The resistivity times λ is 12.6 × 10⁻¹⁶ Ω m² along a, 16.7 along c and 22.2 along b, with a harmonic mean of 16.3."]}, "run_times": {"this_property": ["r²SCAN single point with band energies (8 atoms, 432 k-points, bands at 98 k-points): 43 s on 4 vCPUs (Intel Xeon).", "r²SCAN single point with band energies, 7 runs (8 atoms, 432 k-points): from 24 s (bands at 249 k-points) to 50 s (bands at 869 k-points) on 16 vCPUs (Intel Xeon), summing to 4.0 min.", "BoltzTraP2, band interpolation and Boltzmann transport, 4 runs (8 atoms, 5 bands): from 5 s (639 irreducible k-points) to 15 s (1,737 irreducible k-points) on 4 vCPUs (AMD EPYC), summing to 32 s.", "Together these used 69 vCPU-minutes."]}}